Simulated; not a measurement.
{"material": "amorphous SiO₂/largely crystalline HfO₂ with an oxide layer of 50% Be and 50% Tm", "family": "dipole layers between amorphous silica and largely crystalline hafnia", "design": {"dopant": "Be", "codopant": "Tm", "share": 50}, "added_cations_1e14_per_cm2": {"Be": 3.63, "Tm": 3.63}, "method": "Learned potentials made this structure. NEP89 quenched the two films, and PET-MAD relaxed them, and then, with every mass set to 25 u, melted the middle of the stack at 5000 K, held it at 3200 K for 4.5 ps, cooled it to 1400 K in 9 ps and then to 100 K, and relaxed it. r²SCAN in our DFT code at 500 eV (PAW, Γ point, dipole correction) then relaxed it for up to 12 steps, towards 0.12 eV/Å. Atoms tagged 0 stayed where the potentials put them, and those tagged 2 moved as one body. The undoped stacks' and crystalline oxides' values were calculated beforehand in our DFT code, with the same PAW files. A threshold shift is the vacuum step of a blank, which is the same stack with a layer of HfO₂, less this stack's. The learned potential is poor for open 4f shells, so it melted Lu in place of Tm, and only the DFT relaxation tells the two apart. There Tm is trivalent, with its 4f electrons held in the core, so their levels are left out of the gap.", "check_against_measurements": "This method missed its check: for six elements, differences between mean shifts were 0.32 V off, where 0.25 was allowed and predicting no change gives 0.44. That supports a large change's direction, and not its size. The other quantities are unchecked. No measured shift was compared for Be. No measured shift was compared for Tm.", "limits": "There is no silicon channel, gate metal or fixed charge, and the layer was put at the interface by hand. The potentials have no explicit long-range electrostatics. PET-MAD's energies favour large dipoles more than r²SCAN's do, so it probably exaggerates differences between layers. The slab's free faces can set its gap. The melt's height is fixed by an assumed volume for each oxide, which the added thickness mostly repeats.", "note": "This is one small glass. Its step scatters from glass to glass by 0.6 to 1.2 V, depending on the layer, so only the mean of many is a prediction. A state's shares are as our DFT code divides it among the atoms, and another division would give other shares.", "caution": "Some of these results are doubtful; see the notes after them.", "zero_of_the_shifts": "The blank only adds HfO₂ to HfO₂, which should shift nothing, yet its vacuum step lies 0.26 ± 0.05 V from that of the stack with no layer, for an unknown cause. So the zero of these shifts is unsure by about that much, and those from the blank were mostly more negative than the measured ones. This layer's mean shift is negative from the blank and positive from the stack with no layer, so the calculation doesn't show which way it moves a threshold.", "threshold_shift_of_all_cells_V": {"mean": -0.06, "standard_error": 0.083, "cells": 127, "mean_from_the_stack_with_no_layer": 0.203}, "r2SCAN": {"vacuum_step_hafnia_less_silica_eV": -0.779, "slab_gap_eV": 4.455, "highest_filled_state_shares": {"Si": 0.0, "O": 0.95, "Hf": 0.05, "Be": 0.0, "Tm": 0.0}, "lowest_empty_state_shares": {"Si": 0.01, "O": 0.49, "Hf": 0.45, "Be": 0.01, "Tm": 0.03}, "threshold_shift_V": -0.626, "largest_force_left_eV_per_angstrom": 0.339, "dopants": {"Be": {"effective_coordination_number": 3.13, "oxygen_bond_angstrom": 1.575, "share_of_its_oxygens_on_Si": 0.31, "share_of_its_oxygens_on_Hf": 0.77}, "Tm": {"effective_coordination_number": 4.84, "oxygen_bond_angstrom": 2.204, "share_of_its_oxygens_on_Si": 0.55, "share_of_its_oxygens_on_Hf": 0.6}}, "Si_O_Si_bridges": 41, "oxygens_on_one_Si": 14, "O_O_bonds": 0}, "structure_from_the_learned_potentials": {"cell_angstrom": [10.5, 10.5, 28.0], "elements": "Si O Si O O Si Si O Si O O O O Si O Si O O O O Si O Si O O Si Si Si O O O O Si O O Si O O O Si O O O Si O Si O O O O O O O Si Si O O O O O O O Si Si Si O Si O O Si O O O Hf O O O Hf Hf O Hf O O O O O O O O O O Hf O O O Hf O O O Hf O O O O O Hf O O O Hf O Hf O Hf Hf O Hf O O O O O Hf Hf O Hf Hf O O O Hf O Hf Hf O O Hf O O O Hf O Hf Hf Be Tm O Be O Tm O O Be Tm O O O O Tm Be O O", "tags": "000011000110111111111010000111101010110101001101010011001110000000001100122111212212122122211111112122112221221221221211122211112212211221222111111111111111111111", "positions_angstrom": [[4.75, 7.036, 8.461], [2.42, 5.132, 5.715], [0.911, 1.338, 5.98], [9.968, 1.146, 5.211], [6.894, 0.448, 12.258], [7.472, 5.771, 9.092], [4.015, 5.354, 6.093], [6.361, 6.863, 8.671], [9.177, 10.267, 5.644], [10.203, 8.476, 9.426], [4.749, 1.744, 11.374], [8.077, 5.046, 7.814], [3.984, 3.235, 17.623], [3.666, 0.923, 10.458], [6.783, 4.663, 10.043], [10.083, 9.645, 10.517], [2.832, 4.665, 10.192], [5.74, 5.3, 12.34], [4.354, 0.891, 8.972], [2.249, 8.589, 9.229], [1.565, 4.701, 9.261], [4.184, 5.686, 7.702], [3.218, 8.434, 10.509], [8.884, 2.545, 7.926], [4.571, 6.675, 5.304], [6.017, 2.934, 6.068], [1.333, 4.062, 6.308], [6.348, 1.6, 11.302], [2.694, 7.53, 11.741], [7.112, 10.181, 16.388], [3.77, 9.852, 10.961], [9.097, 10.41, 7.284], [9.724, 5.555, 11.026], [2.568, 8.235, 5.324], [0.824, 9.555, 11.562], [8.727, 3.839, 6.952], [8.765, 9.425, 11.432], [6.824, 1.271, 9.75], [7.56, 3.459, 5.863], [6.916, 9.324, 15.003], [10.188, 4.301, 6.315], [7.016, 2.927, 11.921], [1.618, 2.688, 5.474], [0.97, 7.788, 8.676], [1.079, 6.207, 8.856], [8.38, 10.462, 12.635], [4.386, 8.223, 7.4], [9.557, 1.062, 12.785], [6.209, 0.022, 7.32], [9.916, 0.655, 9.747], [0.701, 8.116, 7.142], [10.209, 9.089, 5.123], [0.18, 4.322, 10.307], [1.509, 3.681, 14.003], [6.171, 10.5, 5.69], [0.667, 1.459, 7.58], [8.765, 6.286, 9.94], [5.403, 9.412, 14.452], [4.311, 7.323, 9.978], [5.818, 1.536, 5.228], [7.659, 10.104, 5.114], [1.819, 3.884, 7.83], [4.148, 8.184, 5.778], [5.887, 1.155, 8.429], [1.2, 8.951, 5.838], [4.926, 4.071, 5.675], [9.696, 1.158, 8.17], [5.078, 9.391, 5.188], [8.535, 4.918, 12.081], [6.913, 4.51, 11.654], [1.77, 10.483, 5.85], [5.759, 2.565, 7.638], [6.749, 7.765, 19.309], [4.261, 2.406, 22.462], [0.26, 9.41, 20.874], [0.791, 9.531, 17.166], [1.235, 1.601, 16.881], [10.299, 9.143, 18.836], [6.927, 7.656, 21.359], [9.923, 5.0, 17.083], [4.263, 5.905, 22.461], [3.118, 0.657, 22.884], [8.826, 1.814, 15.77], [5.56, 7.655, 22.831], [4.321, 5.828, 15.561], [0.263, 5.908, 20.873], [5.511, 9.409, 20.875], [9.003, 2.823, 18.426], [0.308, 4.156, 22.828], [8.037, 2.406, 21.07], [8.039, 5.907, 21.068], [5.922, 6.047, 18.614], [4.024, 5.85, 18.375], [3.146, 9.086, 16.193], [1.227, 7.697, 19.296], [1.072, 8.011, 12.903], [7.01, 7.711, 15.161], [1.659, 0.65, 19.273], [8.367, 4.157, 22.881], [0.36, 5.969, 18.704], [5.508, 2.408, 20.875], [3.119, 7.658, 22.883], [0.054, 6.59, 11.913], [1.246, 4.122, 19.082], [0.258, 2.406, 20.871], [9.512, 2.406, 22.458], [3.116, 4.157, 22.886], [3.683, 9.124, 18.792], [5.558, 4.156, 22.831], [9.515, 9.406, 22.462], [9.547, 0.506, 18.857], [9.512, 5.906, 22.459], [0.311, 0.658, 22.831], [3.249, 4.896, 16.871], [1.676, 4.157, 21.358], [2.789, 9.408, 21.071], [4.587, 7.827, 15.43], [5.511, 5.906, 20.874], [6.716, 2.377, 16.944], [9.462, 7.485, 18.037], [8.502, 4.66, 14.879], [8.369, 0.659, 22.886], [4.263, 9.407, 22.46], [6.926, 0.657, 21.36], [6.467, 4.137, 19.261], [2.787, 10.465, 17.699], [5.583, 9.408, 18.605], [6.91, 0.8, 19.214], [2.786, 2.408, 21.073], [2.79, 5.906, 21.072], [5.502, 2.443, 18.562], [5.559, 0.658, 22.833], [1.675, 0.656, 21.356], [1.379, 8.075, 15.858], [2.548, 7.526, 14.276], [8.038, 9.407, 21.078], [1.678, 7.657, 21.357], [0.559, 9.31, 14.422], [8.369, 7.654, 22.885], [0.31, 7.658, 22.83], [6.925, 4.157, 21.357], [1.601, 6.284, 17.044], [8.29, 3.674, 16.673], [0.458, 2.221, 18.616], [7.507, 1.163, 16.304], [0.59, 2.161, 11.777], [1.519, 4.282, 15.508], [0.54, 5.451, 15.977], [5.426, 7.916, 17.229], [3.691, 5.507, 11.879], [7.176, 5.376, 17.136], [4.655, 0.687, 17.855], [9.188, 4.496, 13.561], [0.123, 0.859, 15.116], [0.007, 6.713, 15.081], [8.2, 9.765, 14.08], [1.438, 2.038, 13.864], [2.688, 4.268, 13.125], [8.52, 6.64, 16.069], [8.355, 1.448, 18.963], [0.079, 3.96, 13.199], [2.214, 1.536, 10.658]]}, "structure_after_r2SCAN": {"cell_angstrom": [10.5, 10.5, 28.0], "elements": "Si O Si O O Si Si O Si O O O O Si O Si O O O O Si O Si O O Si Si Si O O O O Si O O Si O O O Si O O O Si O Si O O O O O O O Si Si O O O O O O O Si Si Si O Si O O Si O O O Hf O O O Hf Hf O Hf O O O O O O O O O O Hf O O O Hf O O O Hf O O O O O Hf O O O Hf O Hf O Hf Hf O Hf O O O O O Hf Hf O Hf Hf O O O Hf O Hf Hf O O Hf O O O Hf O Hf Hf Be Tm O Be O Tm O O Be Tm O O O O Tm Be O O", "tags": "000011000110111111111010000111101010110101001101010011001110000000001100122111212212122122211111112122112221221221221211122211112212211221222111111111111111111111", "positions_angstrom": [[4.75, 7.036, 8.461], [2.42, 5.132, 5.715], [0.911, 1.338, 5.98], [9.968, 1.146, 5.211], [6.644, 0.302, 12.267], [7.406, 5.719, 9.101], [4.015, 5.354, 6.093], [6.361, 6.863, 8.671], [9.177, 10.267, 5.644], [10.127, 8.365, 9.36], [4.644, 1.761, 11.312], [8.077, 5.046, 7.814], [3.764, 2.43, 17.468], [3.614, 0.899, 10.379], [6.694, 4.604, 10.041], [9.847, 9.538, 10.383], [2.66, 4.71, 10.352], [5.523, 5.116, 12.346], [4.338, 0.869, 8.916], [2.189, 8.653, 9.253], [1.492, 4.688, 9.288], [4.184, 5.686, 7.702], [3.229, 8.445, 10.476], [8.884, 2.545, 7.926], [4.571, 6.675, 5.304], [6.017, 2.934, 6.068], [1.333, 4.062, 6.308], [6.228, 1.521, 11.316], [2.638, 7.576, 11.685], [6.878, 9.451, 15.891], [3.77, 9.858, 10.948], [9.097, 10.41, 7.284], [9.572, 5.384, 11.006], [2.568, 8.235, 5.324], [0.522, 9.582, 11.521], [8.727, 3.839, 6.952], [8.412, 9.318, 11.054], [6.782, 1.234, 9.778], [7.56, 3.459, 5.863], [6.648, 8.503, 14.607], [10.188, 4.301, 6.315], [6.918, 2.824, 11.944], [1.618, 2.688, 5.474], [0.97, 7.788, 8.676], [1.121, 6.215, 8.826], [8.054, 10.049, 12.472], [4.386, 8.223, 7.4], [9.272, 0.518, 12.895], [6.209, 0.022, 7.32], [9.834, 0.607, 9.727], [0.701, 8.116, 7.142], [10.209, 9.089, 5.123], [0.027, 4.308, 10.158], [1.266, 3.053, 13.916], [6.171, 10.5, 5.69], [0.667, 1.459, 7.58], [8.641, 6.245, 10.007], [5.096, 8.463, 14.132], [4.311, 7.371, 9.944], [5.818, 1.536, 5.228], [7.659, 10.104, 5.114], [1.819, 3.884, 7.83], [4.148, 8.184, 5.778], [5.887, 1.155, 8.429], [1.2, 8.951, 5.838], [4.926, 4.071, 5.675], [9.696, 1.158, 8.17], [5.078, 9.391, 5.188], [8.412, 4.748, 12.095], [6.755, 4.408, 11.656], [1.77, 10.483, 5.85], [5.759, 2.565, 7.638], [6.347, 6.769, 19.364], [3.878, 1.4, 22.499], [-0.122, 8.404, 20.91], [0.547, 8.416, 17.175], [0.89, 0.645, 16.907], [10.023, 8.158, 18.861], [6.544, 6.65, 21.396], [9.591, 4.067, 17.129], [3.88, 4.899, 22.498], [2.735, -0.349, 22.92], [8.534, 1.075, 15.629], [5.177, 6.649, 22.868], [3.935, 5.129, 15.393], [-0.12, 4.902, 20.91], [5.128, 8.403, 20.912], [8.64, 1.794, 18.346], [-0.075, 3.15, 22.865], [7.654, 1.4, 21.107], [7.656, 4.901, 21.105], [5.62, 5.029, 18.697], [3.762, 5.053, 18.239], [2.903, 8.133, 16.095], [0.921, 6.697, 19.349], [0.949, 7.837, 12.707], [6.789, 6.931, 15.026], [1.265, -0.398, 19.276], [7.984, 3.151, 22.918], [0.056, 5.001, 18.745], [5.125, 1.402, 20.912], [2.736, 6.651, 22.92], [-0.058, 6.392, 11.892], [0.874, 3.122, 19.133], [-0.125, 1.399, 20.908], [9.13, 1.399, 22.495], [2.734, 3.151, 22.923], [3.288, 8.116, 18.77], [5.176, 3.149, 22.868], [9.132, 8.4, 22.498], [9.184, -0.524, 18.827], [9.129, 4.899, 22.495], [-0.072, -0.348, 22.867], [2.98, 4.09, 16.752], [1.293, 3.151, 21.394], [2.406, 8.401, 21.108], [4.495, 7.042, 15.459], [5.128, 4.9, 20.911], [6.399, 1.482, 16.864], [9.1, 6.511, 18.182], [8.225, 3.91, 14.849], [7.986, -0.348, 22.923], [3.88, 8.401, 22.497], [6.543, -0.349, 21.397], [6.131, 3.131, 19.288], [2.405, 9.455, 17.677], [5.178, 8.47, 18.741], [6.543, -0.19, 19.185], [2.403, 1.401, 21.11], [2.407, 4.9, 21.108], [5.178, 1.496, 18.456], [5.176, -0.348, 22.87], [1.292, -0.35, 21.393], [1.119, 7.133, 15.693], [2.1, 6.678, 13.935], [7.655, 8.401, 21.114], [1.295, 6.65, 21.394], [0.354, 8.652, 14.451], [7.986, 6.648, 22.922], [-0.073, 6.652, 22.866], [6.542, 3.15, 21.394], [1.296, 5.374, 17.064], [7.984, 2.826, 16.599], [0.076, 1.227, 18.656], [7.198, 0.394, 16.051], [0.435, 1.497, 11.726], [1.209, 3.492, 15.473], [0.194, 4.59, 16.063], [5.319, 7.205, 17.198], [3.368, 5.323, 12.248], [6.81, 4.476, 17.133], [4.249, -0.252, 17.917], [8.968, 3.959, 13.522], [-0.129, 0.228, 14.988], [-0.381, 5.859, 15.247], [7.819, 8.852, 13.531], [1.239, 1.403, 13.775], [2.468, 3.658, 13.097], [8.158, 5.839, 16.173], [7.985, 0.407, 18.845], [-0.155, 3.365, 13.113], [2.124, 1.41, 10.541]]}, "notes_on_the_results": {"known_limit": "Where our DFT code holds a lanthanide's 4f shell in the core, it uses pslibrary's PAW files with an added f projector. That projector was set by agreement with VASP, so a repeat in VASP isn't wholly independent. "}, "run_times": ["melt and quench of 2 cells with the learned potential PET-MAD, 64 runs (162 atoms): 2,083 to 5,245 s each on 4 vCPUs (AMD EPYC, Intel Xeon).", "r²SCAN relaxation in our DFT code, 128 runs (162 atoms): 116 to 1,040 s each on 16 vCPUs (AMD EPYC, Intel Xeon).", "HSE06 single point in our DFT code, 4 runs (162 atoms): 441 to 1,067 s each on 16 vCPUs (AMD EPYC, Intel Xeon)."]}